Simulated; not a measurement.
{"material": "amorphous Zr₅₃Ta₄₇ oxide", "nominal_atomic_percent": {"O": 69.09, "Ta": 14.53, "Zr": 16.38}, "how_its_cells_were_made": "The learned potential PET-MAD-S 1.6 cooled 6 melts of about 97 atoms (starting temperature 4000 to 4300 K) at 88 to 95 K/ps, with its pressure corrected to DFT's, to 45% of their starting temperature, and then to 300 K in a few ps. VASP, in r²SCAN+rVV10 without spin, then relaxed each glass's atoms and volume at 0 K. Springs kept the hot anions from pairing. So fast a quench leaves more disorder than a real glass has, and the composition may really crystallise or unmix.", "cells": 6, "density": {"method": "The volume that VASP's r²SCAN+rVV10 gave after the learned potential's quench.", "known_error": "It was 4% from the measured density (root mean square) in 45 oxide glasses and dense films.", "g_per_cm3": 6.71}, "thermal_conductivity": {"method": "Calculated by the harmonic theory of Allen and Feldman, in r²SCAN+rVV10 without spin, by our plane-wave PAW DFT code. That relaxed each cell's atoms again at its volume, to 0.003 eV/Å, and found its force constants by perturbation theory, at 500 eV and Γ. They were interpolated to 4×4×4 wavevectors, with the long-ranged forces of the Born charges. A mode's diffusivity sums its couplings to the others by the heat flux, and we gave that sum's delta function a Gaussian's standard deviation of 1.1 to 1.2 meV, which is four spacings of the lower half of the modes. The modes have Bose–Einstein statistics, and the structure is frozen at every temperature. Anharmonicity, the long free paths of sound waves, any electrons' heat and a film's interfaces are left out.", "known_error": "It usually reads low, and it failed its check on films. For about 55 bulk oxide glasses at room temperature, it gave a median 0.8 of the measured value, and 0.65 to 1.1 for eight in ten. About a quarter of those were measured as diffusivities, which we multiplied by our own heat capacities. For 19 oxide and nitride films the median was 0.8 too, but that range was 0.5 to 1.6, and it predicted the changes between one laboratory's films no better than assuming none. In–Zn and In–Ga–Zn oxides read 0.45 to 0.75, and no oxide of Hf or Zr could be checked. Other temperatures are nearly unchecked, and the cold values can be much lower still, as Si₃N₄'s was at 100 K.", "numerical_tests": "In tests on three to fourteen oxide cells each, other k-points, a higher cutoff or HSE06 moved the value at 300 K by under 2%. Twice the atoms moved Al₂O₃'s by 2%, and SiO₂'s by −1 ± 8%. VASP's force constants, with our own sum, agreed within 3% in two cells.", "cautions": ["Some of these results are doubtful; see the notes after them."], "at_300_k_w_per_m_k": 0.839, "its_standard_error_over_the_cells": 0.01, "by_cell_at_300_k_w_per_m_k": {"1": 0.803, "2": 0.885, "3": 0.855, "4": 0.858, "5": 0.793, "6": 0.841}, "thermal_diffusivity_at_300_k_mm2_per_s": 0.351, "by_temperature_w_per_m_k": {"100 K": 0.417, "150 K": 0.576, "200 K": 0.693, "250 K": 0.778, "300 K": 0.839, "400 K": 0.918, "500 K": 0.962, "600 K": 0.99}, "notes_on_the_results": {"cautions": ["In cell 2, the Bragg reflections are near or over our limit for a glass, so there may be some crystalline order.", "In cells 2 and 6, some interpolated modes away from Γ are imaginary, and are left out."]}}, "minimum_thermal_conductivity": {"method": "Cahill and Pohl's formula, for comparison, with the speeds of sound from Voigt's averages of VASP's r²SCAN+rVV10 elastic constants. For those a learned potential proposed how the ions follow a strain.", "known_error": "For about 75 oxides and nitrides, the value at 300 K was a median 1.0 times the measured one, and 0.7 to 1.6 for eight in ten. Such cells' Young's moduli average about a fifth under the measured ones, so the speeds are probably a tenth low.", "longitudinal_and_transverse_speeds_km_per_s": [4.73, 2.5], "at_300_k_w_per_m_k": 0.89, "at_high_temperature_w_per_m_k": 0.98}, "thermodynamics": {"method": "Our harmonic sums over the same r²SCAN+rVV10 modes of our DFT code, at constant volume.", "known_error": "They weren't checked against measurements. They leave out anharmonicity, expansion, the glass transition and the configurational entropy.", "heat_capacity_j_per_g_k": {"100 K": 0.147, "150 K": 0.222, "200 K": 0.281, "250 K": 0.324, "300 K": 0.357, "400 K": 0.399, "500 K": 0.423, "600 K": 0.438}, "vibrational_entropy_at_300_k_j_per_k_and_mole_of_atoms": 19.6, "zero_point_energy_mev_per_atom": 70.0}, "vibrations": {"method": "Our sums over the same harmonic r²SCAN+rVV10 modes and Allen–Feldman diffusivities of our DFT code, with the cells pooled. A participation ratio is 1 where all atoms share a mode's energy equally.", "known_error": "They weren't checked against measurements. In four cells of various glasses, VASP's wavenumbers agreed within about 5 cm⁻¹ (root mean square). So small a cell describes the lowest band poorly, and overstates a localised mode's participation ratio.", "columns": ["per cent of the modes", "their mean diffusivity in mm²/s", "per cent of the conductivity at 300 K", "their mean participation ratio at Γ", "per cent of the infrared intensity at Γ, by the Born charges of every cell"], "by_wavenumber_per_cm": {"0 to 50": [1.8, 0.876, 6.1, 0.21, 0.2], "50 to 100": [7.2, 0.518, 14.1, 0.25, 0.9], "100 to 150": [8.7, 0.416, 13.4, 0.31, 1.7], "150 to 200": [8.9, 0.377, 12.1, 0.38, 3.5], "200 to 250": [9.0, 0.34, 10.6, 0.4, 6.2], "250 to 300": [8.6, 0.315, 8.9, 0.41, 9.3], "300 to 350": [7.4, 0.298, 6.9, 0.39, 9.7], "350 to 400": [7.0, 0.274, 5.6, 0.37, 9.6], "400 to 450": [6.8, 0.271, 5.0, 0.35, 9.2], "450 to 500": [6.0, 0.251, 3.8, 0.3, 10.6], "500 to 550": [5.6, 0.253, 3.3, 0.26, 8.2], "550 to 600": [4.7, 0.267, 2.7, 0.25, 8.4], "600 to 650": [4.4, 0.283, 2.4, 0.24, 7.4], "650 to 700": [3.3, 0.289, 1.6, 0.24, 5.5], "700 to 750": [2.5, 0.315, 1.2, 0.24, 3.0], "750 to 800": [2.6, 0.333, 1.2, 0.23, 1.9], "800 to 850": [2.0, 0.261, 0.6, 0.19, 1.8], "850 to 900": [2.1, 0.195, 0.4, 0.13, 1.6], "900 to 950": [1.1, 0.136, 0.1, 0.08, 0.8], "950 to 1000": [0.5, 0.041, 0.0, 0.04, 0.4]}}, "dielectric_response": {"method": "Perturbation theory in r²SCAN+rVV10 by our DFT code, on a shifted 2×2×2 mesh, with the ions' part from the harmonic modes at Γ. One soft mode can dominate that part in a cell, so these are medians over every cell.", "known_error": "These weren't themselves checked against measurements. In 356 oxide cells both constants were a median 2% above those of a method in VASP, whose static constant erred by about 25% against measured oxides. That one was 1.6 to 1.8 times too high for five of nine films with much La or Zr, and only 0.4 to 0.6 of the four highest measured constants, those of Nb₂O₅, SrTa₂O₆, LaLuO₃ and a bismuth borate.", "electronic_dielectric_constant": 4.56, "static_dielectric_constant": 25.4, "mean_born_charges_e": {"O": -2.54, "Ta": 6.0, "Zr": 5.39}}, "run_times": ["r²SCAN+rVV10 relaxation, perturbation theory with a field and Allen–Feldman sums in our DFT code, 6 runs (97 atoms): 498 to 784 s each on 16 vCPUs (AMD EPYC)."]}